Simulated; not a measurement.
{"formula": "C2H6O", "space_group": "Pc", "property": "phonon spectrum", "method": {"name": "harmonic phonons by finite displacements in r²SCAN+rVV10", "program": "The DFT code for the forces and phonopy 4.13 for the interpolation, with our own scripts for the force constants and sums", "known_error": "In our tests of r²SCAN on insulators without moments, the highest optical frequency at Γ, without any longitudinal shift, was typically 1.3% from the measured one (91 crystals) and the entropy at 298 K 1.2% (62), with nine in ten within about 6 and 4%, but one soft polar mode was 30% too low."}, "notes": ["The force constants are from frozen waves at 8 distinct wavevectors, on a superlattice that is at least 10 Å across.", "The LO–TO splitting is from Born charges and ε∞ found by perturbation theory with r²SCAN.", "The optical frequencies at Γ are without the shift of the longitudinal modes.", "The sums over the modes are given whether or not the crystal survives to each temperature, and leave out anharmonicity and thermal expansion.", "The low modes, which move whole molecules or free atoms against one another, weren't tested against measurement.", "An instability between the calculated wavevectors could be missed, as could a weak one to a uniform strain.", "The Debye temperature is that of a Debye spectrum with the same mean frequency, and can lie far from the usual one, which rests on the sound waves.", "The dispersion's lines are in the reciprocal axes of the conventional cell, and run from Γ up to the wave that doubles the primitive cell. A point with * is interpolated, which is least sure for the lowest branches, and can make a real mode imaginary. At ζ = 0 the longitudinal modes have their shift for that direction. Only the lowest and the highest modes are listed, and … stands for the rest.", "Wavevectors q are in the reciprocal axes of the conventional cell.", "The remaining notes are on the crystal's structure and ground state.", "In a crystal of molecules, the gap in r²SCAN+rVV10 was typically 35 to 45% narrower than by G₀W₀ in our tests."], "caution": "Some of these results are doubtful; see the notes after them.", "structure": {"cell": {"a": 5.21, "b": 6.717, "c": 8.084, "beta": 104.67}, "sites": [["C", "2a", 0, 0.1932, 0], ["C", "2a", 0.2057, 0.2288, 0.9004], ["C", "2a", 0.5251, 0.2353, 0.5475], ["C", "2a", 0.5801, 0.2722, 0.3755], ["H", "2a", 0.0588, 0.0699, 0.0898], ["H", "2a", 0.1426, 0.3463, 0.8054], ["H", "2a", 0.2352, 0.0934, 0.8328], ["H", "2a", 0.3136, 0.211, 0.5329], ["H", "2a", 0.3959, 0.2716, 0.9859], ["H", "2a", 0.4596, 0.3962, 0.31], ["H", "2a", 0.585, 0.364, 0.6312], ["H", "2a", 0.5283, 0.1407, 0.2933], ["H", "2a", 0.6352, 0.1054, 0.6091], ["H", "2a", 0.8092, 0.1523, 0.913], ["H", "2a", 0.8933, 0.3342, 0.2876], ["H", "2a", 0.9301, 0.481, 0.0242], ["O", "2a", 0.8565, 0.3148, 0.4006], ["O", "2a", 0.9677, 0.3625, 0.0994]], "relaxed_in": "r²SCAN+rVV10", "starting_structure": "a measured one from the Crystallography Open Database"}, "values": {"has_imaginary_modes": null, "highest_frequency_cm-1": 3333, "optical_frequencies_at_gamma_cm-1": [51, 61, 69, 78, 86, 90, 102, 106, 116, 129, 130, 132, 140, 141, 144, 151, 162, 171, 213, 248, 275, 278, 292, 306, 316, 429, 444, 460, 483, 794, 802, 811, 814, 837, 851, 880, 882, 901, 902, 918, 921, 1052, 1052, 1062, 1063, 1099, 1100, 1103, 1110, 1144, 1151, 1171, 1171, 1293, 1299, 1301, 1306, 1340, 1343, 1373, 1374, 1388, 1388, 1397, 1402, 1447, 1461, 1464, 1464, 1467, 1477, 1479, 1483, 1486, 1486, 1501, 1502, 1508, 1508, 1518, 1521, 2984, 2984, 2988, 2988, 3017, 3018, 3018, 3019, 3029, 3030, 3060, 3061, 3089, 3091, 3097, 3098, 3105, 3106, 3116, 3117, 3130, 3221, 3284, 3310], "highest_longitudinal_frequency_at_gamma_cm-1": 3333, "frequencies_at_zone_boundary_cm-1": {"q = (0, 1/2, 0)": [37, 42, 49, 60, 66, 72, 74, 81, 87, 99, 104, 107, 122, 126, 133, 138, 145, 152, 156, 158, 170, 214, 258, 265, 292, 296, 302, 314, 434, 440, 460, 484, 798, 800, 812, 812, 838, 852, 881, 881, 901, 902, 922, 924, 1052, 1053, 1063, 1064, 1093, 1100, 1112, 1113, 1148, 1150, 1172, 1172, 1296, 1298, 1303, 1303, 1340, 1342, 1374, 1376, 1384, 1389, 1396, 1403, 1451, 1459, 1462, 1462, 1469, 1475, 1477, 1478, 1484, 1492, 1500, 1505, 1510, 1512, 1513, 1521, 2984, 2984, 2989, 2990, 3018, 3018, 3018, 3018, 3030, 3030, 3061, 3061, 3091, 3091, 3097, 3098, 3105, 3106, 3116, 3117, 3130, 3252, 3278, 3318], "q = (0, 0, 1/2)": [38, 38, 45, 45, 66, 66, 80, 80, 94, 94, 112, 112, 119, 119, 136, 136, 145, 145, 162, 162, 183, 183, 269, 269, 285, 285, 311, 311, 435, 435, 474, 474, 797, 797, 813, 813, 846, 846, 882, 882, 901, 901, 919, 919, 1052, 1052, 1064, 1064, 1101, 1101, 1107, 1107, 1148, 1148, 1171, 1171, 1298, 1298, 1302, 1302, 1341, 1341, 1373, 1373, 1390, 1390, 1400, 1400, 1455, 1455, 1464, 1464, 1477, 1477, 1478, 1478, 1484, 1484, 1501, 1501, 1511, 1511, 1517, 1517, 2984, 2984, 2988, 2988, 3018, 3018, 3019, 3019, 3029, 3029, 3061, 3061, 3090, 3090, 3098, 3098, 3105, 3105, 3116, 3116, 3187, 3187, 3307, 3307], "q = (1/2, 1/2, 0)": [48, 52, 59, 67, 69, 72, 80, 84, 95, 102, 109, 118, 119, 122, 125, 137, 138, 148, 159, 162, 165, 203, 251, 271, 291, 295, 304, 315, 437, 447, 461, 489, 804, 806, 811, 811, 835, 856, 880, 881, 900, 904, 924, 925, 1055, 1060, 1062, 1067, 1095, 1097, 1108, 1110, 1147, 1151, 1171, 1174, 1295, 1296, 1301, 1301, 1336, 1336, 1375, 1378, 1383, 1386, 1392, 1393, 1454, 1461, 1464, 1467, 1472, 1473, 1480, 1483, 1487, 1494, 1499, 1502, 1511, 1511, 1515, 1517, 2984, 2984, 2989, 2990, 3018, 3018, 3019, 3019, 3030, 3030, 3060, 3060, 3090, 3090, 3098, 3098, 3105, 3106, 3116, 3116, 3130, 3218, 3278, 3320], "q = (1/2, 0, 0)": [48, 51, 67, 67, 72, 76, 87, 89, 96, 104, 104, 111, 114, 124, 126, 133, 138, 140, 156, 165, 166, 202, 244, 275, 292, 297, 299, 318, 436, 448, 464, 485, 802, 807, 811, 811, 836, 858, 879, 882, 900, 905, 920, 925, 1057, 1059, 1063, 1065, 1094, 1096, 1107, 1108, 1148, 1153, 1171, 1171, 1294, 1294, 1298, 1306, 1331, 1345, 1376, 1377, 1381, 1387, 1394, 1394, 1455, 1462, 1465, 1466, 1471, 1477, 1479, 1480, 1482, 1488, 1499, 1504, 1509, 1512, 1518, 1520, 2984, 2984, 2988, 2990, 3017, 3019, 3019, 3020, 3029, 3030, 3059, 3060, 3089, 3091, 3098, 3098, 3105, 3106, 3116, 3116, 3130, 3211, 3280, 3319], "q = (0, 1/2, 1/2)": [53, 53, 55, 55, 70, 70, 79, 79, 89, 89, 102, 102, 128, 128, 134, 134, 147, 147, 162, 162, 178, 178, 265, 265, 294, 294, 310, 310, 436, 436, 474, 474, 799, 799, 813, 813, 845, 845, 882, 882, 901, 901, 921, 921, 1053, 1053, 1063, 1063, 1097, 1097, 1112, 1112, 1150, 1150, 1172, 1172, 1297, 1297, 1303, 1303, 1341, 1341, 1374, 1374, 1387, 1387, 1400, 1400, 1456, 1456, 1463, 1463, 1472, 1472, 1479, 1479, 1485, 1485, 1502, 1502, 1511, 1511, 1516, 1516, 2984, 2984, 2989, 2989, 3018, 3018, 3019, 3019, 3030, 3030, 3061, 3061, 3090, 3090, 3098, 3098, 3106, 3106, 3116, 3116, 3179, 3179, 3312, 3312], "q = (1/2, 0, 1/2)": [53, 53, 66, 66, 74, 74, 89, 89, 96, 96, 110, 110, 114, 114, 134, 134, 140, 140, 158, 158, 176, 176, 264, 264, 295, 295, 309, 309, 440, 440, 476, 476, 804, 804, 811, 811, 847, 847, 881, 881, 900, 900, 924, 924, 1058, 1058, 1065, 1065, 1096, 1096, 1108, 1108, 1150, 1150, 1171, 1171, 1295, 1295, 1301, 1301, 1336, 1336, 1377, 1377, 1384, 1384, 1395, 1395, 1459, 1459, 1464, 1464, 1474, 1474, 1479, 1479, 1486, 1486, 1502, 1502, 1510, 1510, 1521, 1521, 2984, 2984, 2989, 2989, 3018, 3018, 3020, 3020, 3029, 3029, 3060, 3060, 3090, 3090, 3098, 3098, 3105, 3105, 3116, 3116, 3169, 3169, 3305, 3305], "q = (1/2, 1/2, 1/2)": [58, 58, 64, 64, 72, 72, 83, 83, 93, 93, 111, 111, 124, 124, 128, 128, 144, 144, 158, 158, 178, 178, 267, 267, 292, 292, 311, 311, 440, 440, 477, 477, 805, 805, 811, 811, 846, 846, 881, 881, 899, 899, 925, 925, 1056, 1056, 1066, 1066, 1096, 1096, 1109, 1109, 1149, 1149, 1172, 1172, 1295, 1295, 1300, 1300, 1336, 1336, 1376, 1376, 1385, 1385, 1393, 1393, 1455, 1455, 1466, 1466, 1474, 1474, 1482, 1482, 1492, 1492, 1502, 1502, 1509, 1509, 1517, 1517, 2984, 2984, 2989, 2989, 3018, 3018, 3020, 3020, 3030, 3030, 3060, 3060, 3090, 3090, 3098, 3098, 3105, 3105, 3116, 3116, 3169, 3169, 3307, 3307]}, "dispersion_cm-1": {"(ζ, 0, 0)": {"ζ = 0": [0, 0, 0, 51, 61, 69, 81, 85, 95, 102, 106, 116, 129, 131, 133, 141, 141, "…", 3117, 3130, 3221, 3284, 3318], "ζ = 1/4*": [35, 36, 54, 59, 72, 72, 74, 89, 96, 100, 109, 109, 121, 130, 131, "…", 3117, 3130, 3216, 3282, 3318], "ζ = 1/2": [48, 51, 67, 67, 71, 76, 87, 89, 96, 104, 104, 111, 114, 124, 126, "…", 3117, 3130, 3211, 3280, 3319]}, "(0, ζ, 0)": {"ζ = 0": [0, 0, 0, 52, 61, 70, 78, 86, 90, 103, 108, 116, 129, 130, 132, 140, 141, "…", 3117, 3130, 3252, 3285, 3310], "ζ = 1/4*": [21, 29, 42, 52, 64, 73, 75, 83, 88, 100, 105, 117, 122, 128, 132, "…", 3117, 3130, 3252, 3281, 3314], "ζ = 1/2": [37, 42, 49, 60, 66, 72, 74, 81, 87, 99, 104, 107, 122, 126, 133, "…", 3117, 3130, 3252, 3278, 3318]}, "(0, 0, ζ)": {"ζ = 0": [0, 0, 0, 51, 61, 69, 78, 85, 91, 102, 106, 116, 129, 130, 133, 141, 141, "…", 3117, 3165, 3221, 3284, 3320], "ζ = 1/4*": [20, 24, 49, 50, 56, 72, 75, 78, 87, 105, 108, 112, 122, 129, 135, "…", 3117, 3171, 3209, 3293, 3317], "ζ = 1/2": [38, 38, 45, 45, 66, 66, 80, 80, 94, 94, 112, 112, 119, 119, 136, 136, 145, 145, 162, 162, 183, 183, 269, 269, 285, 285, 311, 311, 435, 435, "…", 3098, 3098, 3105, 3105, 3116, 3116, 3187, 3187, 3307, 3307]}}, "density_of_states": {"bin_width_cm-1": 200, "percent_of_modes": [20, 6, 4, 1, 11, 11, 11, 15, 0, 0, 0, 0, 0, 0, 4, 16, 2]}, "mean_frequency_cm-1": 1329, "mean_frequency_by_element_cm-1": {"C": 751, "H": 1669, "O": 446}, "debye_temperature_of_the_mean_frequency_K": 2550, "widest_gap_cm-1": 1460, "branch_groups": [{"branches": 22, "range_cm-1": [0, 214], "kinetic_energy_percent": {"C": 48, "O": 28, "H": 25}}, {"branches": 6, "range_cm-1": [244, 318], "kinetic_energy_percent": {"H": 65, "O": 24, "C": 11}}, {"branches": 2, "range_cm-1": [429, 448], "kinetic_energy_percent": {"C": 34, "O": 34, "H": 33}}, {"branches": 2, "range_cm-1": [460, 489], "kinetic_energy_percent": {"O": 49, "H": 29, "C": 22}}, {"branches": 4, "range_cm-1": [794, 814], "kinetic_energy_percent": {"H": 92}}, {"branches": 2, "range_cm-1": [835, 861], "kinetic_energy_percent": {"H": 94}}, {"branches": 2, "range_cm-1": [879, 883], "kinetic_energy_percent": {"H": 50, "C": 31, "O": 18}}, {"branches": 2, "range_cm-1": [898, 905], "kinetic_energy_percent": {"H": 40, "C": 36, "O": 24}}, {"branches": 2, "range_cm-1": [918, 926], "kinetic_energy_percent": {"H": 86}}, {"branches": 4, "range_cm-1": [1052, 1068], "kinetic_energy_percent": {"C": 62, "H": 20, "O": 18}}, {"branches": 4, "range_cm-1": [1093, 1116], "kinetic_energy_percent": {"H": 47, "C": 45}}, {"branches": 2, "range_cm-1": [1144, 1153], "kinetic_energy_percent": {"H": 66, "C": 32}}, {"branches": 2, "range_cm-1": [1171, 1174], "kinetic_energy_percent": {"H": 62, "C": 34}}, {"branches": 4, "range_cm-1": [1293, 1306], "kinetic_energy_percent": {"H": 90}}, {"branches": 2, "range_cm-1": [1331, 1347], "kinetic_energy_percent": {"H": 89}}, {"branches": 6, "range_cm-1": [1373, 1403], "kinetic_energy_percent": {"H": 80, "C": 20}}, {"branches": 16, "range_cm-1": [1447, 1524], "kinetic_energy_percent": {"H": 91}}, {"branches": 4, "range_cm-1": [2984, 2990], "kinetic_energy_percent": {"H": 94}}, {"branches": 4, "range_cm-1": [3017, 3020], "kinetic_energy_percent": {"H": 97}}, {"branches": 2, "range_cm-1": [3029, 3030], "kinetic_energy_percent": {"H": 91}}, {"branches": 2, "range_cm-1": [3059, 3062], "kinetic_energy_percent": {"H": 91}}, {"branches": 2, "range_cm-1": [3089, 3091], "kinetic_energy_percent": {"H": 91}}, {"branches": 2, "range_cm-1": [3097, 3098], "kinetic_energy_percent": {"H": 91}}, {"branches": 2, "range_cm-1": [3105, 3106], "kinetic_energy_percent": {"H": 91}}, {"branches": 2, "range_cm-1": [3116, 3117], "kinetic_energy_percent": {"H": 91}}, {"branches": 2, "range_cm-1": [3130, 3252], "kinetic_energy_percent": {"H": 93}}, {"branches": 2, "range_cm-1": [3278, 3333], "kinetic_energy_percent": {"H": 94}}], "zero_point_energy_meV_per_atom": 247.2, "vibrational_free_energy_meV_per_atom": {"50 K": 247, "100 K": 246, "200 K": 239, "298 K": 230, "600 K": 185, "1000 K": 92}, "vibrational_entropy_J_per_K_mol_atoms": {"50 K": 1.4, "100 K": 3.9, "200 K": 7.7, "298 K": 10.6, "600 K": 18.1, "1000 K": 26.2}, "isochoric_heat_capacity_J_per_K_mol_atoms": {"50 K": 2.5, "100 K": 4.5, "200 K": 6.5, "298 K": 8.2, "600 K": 13.6, "1000 K": 17.9}, "isochoric_specific_heat_at_298_K_J_per_g_K": 1.61, "mean_on_site_force_constant_N_per_m": {"C": 819, "H": 228, "O": 487}, "rms_displacement_along_one_axis_at_298_K_Å": null, "rms_displacement_along_one_axis_at_0_K_Å": null, "rms_displacement_by_axis_at_298_K_Å": null}, "ground_state": {"method": "r²SCAN+rVV10", "program": "dft", "energy_above_hull_meV_per_atom": 95, "magnetic_order": "none"}, "notes_on_the_results": {"notes": ["The zone's boundary is listed only where a wave doubles the cell. The softest mode there has 47% of its kinetic energy on O, 40% on C and 13% on H.", "A mode at Γ or on the zone's boundary is too soft, beside the calculation's noise, to be sure of its frequency or that it's real, so the displacements are unsettled and may be far off, and the sums at 50 to 200 K are less sure than the rest.", "The remaining notes are on the crystal's structure and ground state.", "Its volume ends 8% smaller than in the measured structure from which it began. The calculation leaves out thermal and zero-point expansion."]}, "run_times": {"this_property": ["r²SCAN+rVV10 single point, 487 runs: from 4 s (36 atoms, 48 k-points) to 37 s (72 atoms, 24 k-points) on 16 vCPUs, summing to 86 min.", "r²SCAN DFPT permittivity and Born charges with their ground state (36 atoms, 36 k-points, further k-points of its own for the field's response): 8 s on 16 vCPUs (AMD EPYC).", "phonopy, phonon spectrum and thermal properties from given force constants (36 atoms): 34 s on 4 vCPUs (Intel Xeon).", "phonopy, phonon density of states from given force constants (36 atoms): 9 s on 4 vCPUs (Intel Xeon).", "phonopy, phonon dispersion from given force constants (36 atoms): 2 s on 4 vCPUs (Intel Xeon).", "Together these used 23 vCPU-hours."]}}